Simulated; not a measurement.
{"formula": "Pd2ZrGa", "space_group": "Fm-3m", "property": "a structure, formation energy and energy above competing phases from up to four learned potentials", "method": {"name": "a look by learned potentials, starting from the crystal as relaxed in r²SCAN", "program": "UPET 0.3.1; MACE 0.3.16; ASE 3.30", "run_in": "the learned potential PET-MAD", "as_run": ["Learned potentials relaxed the crystal again, with its symmetry kept, so the structure and all values here come from their relaxations and not from DFT's. They give no moments and no gap. This is PET-MAD's structure."], "in_general": "Up to four learned potentials, and not DFT, relax the crystal, its elements and its likeliest competing phases: PET-MAD 1.6 and PET-OMATPES, which learned r²SCAN, and PET-OMat and MACE-MPA-0, which learned PBE. The first that suits it gives the values. None has dispersion or tells magnetic orders apart. For nine in ten dense, nonmagnetic crystals, volume was within 1% of r²SCAN's, and energy above competing phases within 25 meV per atom. ASE relaxes each structure, and our own scripts compare their energies. A gas is taken as a solid, with a fixed correction to r²SCAN's gas in the potentials that learned that functional."}, "notes": ["potential | learned from | space group | volume (Å³ per atom) | formation energy (eV per atom) | height above the lowest mixture (meV per atom) | height above the formula's lowest other listed structure (meV per atom)", "Fixed settings of the potentials' relaxations of a crystal and its competing phases, unless a run says otherwise: BFGS moves the atoms and the cell together, in steps of up to 0.15 Å, until the forces are under 0.003 eV/Å or ten energies in a row lie within 0.04 meV per atom. It stops after 300 steps, or fewer in a cell of over 20 atoms, and has then settled only if its energy moved by under 2 meV per atom in the last fifth of those steps."], "structure": {"cell": {"a": 6.411}, "sites": [["Pd", "8c", 0.25, 0.25, 0.25], ["Zr", "4a", 0, 0, 0], ["Ga", "4b", 0.5, 0.5, 0.5]], "relaxed_in": "r²SCAN", "starting_structure": "a calculated one from the Materials Cloud three-dimensional crystals database, as copied in the data set Massive Atomic Diversity"}, "values": {"volume_in_a_learned_potential_at_its_own_relaxed_structure_in_Å³_per_atom": 16.42, "formation_energy_in_a_learned_potential_at_its_own_relaxed_structures_in_eV_per_atom": -0.753, "energy_above_competing_phases_in_a_learned_potential_at_its_own_relaxed_structures_in_meV_per_atom": 58}, "notes_on_the_results": {"notes": ["Learned potentials relaxed the crystal again, with its symmetry kept, so the structure and all values here come from their relaxations and not from DFT's. They give no moments and no gap. This is PET-MAD's structure.", "Relaxed Pd₂ZrGa: space group Fm-3m, 4 atoms in the primitive cell, 16.42 Å³ per atom, 9.45 g/cm³", "{\"group\": \"Fm-3m\", \"cell\": {\"a\": 6.405}, \"sites\": [[\"Pd\", \"8c\", 0.25, 0.25, 0.25], [\"Zr\", \"4a\", 0, 0, 0], [\"Ga\", \"4b\", 0.5, 0.5, 0.5]]}", "Neighbours: Pd has 4 Ga at 2.77 Å, 4 Zr at 2.77 Å and 6 Pd at 3.20 Å. Zr has 8 Pd at 2.77 Å and 6 Ga at 3.20 Å. Ga has 8 Pd at 2.77 Å and 6 Zr at 3.20 Å.", "PET-MAD | r²SCAN | Fm-3m | 16.42 | −0.753 | 58 | 55", "PET-OMATPES | r²SCAN | Fm-3m | 16.51 | −0.753 | 53 | 42", "PET-OMat | PBE | Fm-3m | 16.86 | −0.720 | 47 | 38", "MACE-MPA-0 | PBE | Fm-3m | 16.86 | −0.727 | 47 | 46", "Each potential's energies are on its own scale. It relaxed the elements too, and the listed phases that were likeliest to compete: 11 compounds of other formulas and one other structure of this formula. In PET-MAD the energy above these competing phases is 58 meV per atom, which is the height above the mixture.", "In PET-MAD, the lowest mixture is 50% ZrPdGa (structure by analogy, space group P2_1/m), 33% ZrPd₃ (space group P6_3/mmc) and 17% PdGa (from the Materials Project, space group P2_13), by atoms. In PET-OMATPES, PET-OMat and MACE-MPA-0, it is 50% ZrPdGa (structure by analogy, space group P2_1/m), 33% ZrPd₃ (from the Materials Project, space group P6_3/mmc) and 17% PdGa (from the Materials Project, space group P2_13), by atoms. In each potential, the formula's lowest other listed structure is Pd₂ZrGa (from Alexandria, space group P6_3/mmc).", "Relaxing the crystal took 2 steps in PET-MAD, 2 steps in PET-OMATPES (from PET-MAD's result), 3 steps in PET-OMat and 3 steps in MACE-MPA-0."]}, "run_times": {"this_calculation": ["The learned potentials MACE-MPA-0, PET-MAD, PET-OMat and PET-OMATPES, relaxation in each, 18 runs: from 17 s (4 atoms) to 54 s (16 atoms) on 4 vCPUs, summing to 9.6 min."]}}